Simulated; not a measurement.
{"fragment": "O3", "formula": "O3", "face": "Co(0001)", "about": "Part of a network of reactions for the thermal atomic layer deposition of Co on itself. The slab was cut from the crystal at rev-vdW-DF2's lattice (a = 2.478, c = 4.003 Å), and is 6.0 Å thick, with its lowest 50% of atoms held. It's a magnet in rev-vdW-DF2, with up to 1.7 μB on an atom, and the learned potentials that proposed its structures take no spin. In rev-vdW-DF2's tests of this slab with Cl, CO and an adatom, a finer k-mesh than the energies' moved an energy of adsorption by up to 0.02 eV (1.2%), a wider cell (where the site was the same) by 0.01 eV (0.7%), and more held layers by 0.02 eV (0.9%), where the percentages are of those energies' mean size. r²SCAN+rVV10 makes the clean slab a stronger magnet than rev-vdW-DF2 does (1.80 μB an atom against 1.67), and can stand apart on it: counted from CH₄ and H₂, it puts a C atom 0.67 eV higher, against at most 0.13 on the pure metals without spin.", "method": "Plane-wave PAW DFT. rev-vdW-DF2 made the structures and vibrations, from starts that learned potentials proposed, and r²SCAN+rVV10, optB88-vdW and RPBE are single points on those structures. optB88-vdW is close kin to rev-vdW-DF2, so their agreement shows little, and RPBE has no dispersion, so it binds large fragments too weakly. A star marks what is adsorbed. Each fragment is alone in its cell on a clean face, where a film that grows is crowded and rough. Energies are electronic, with no zero-point energy unless they say so. The slab is Co64, with its lowest 32 atoms held, in a cell of 0.85 nm² by 22.5 Å, with a dipole correction. Its k-mesh is 2×2 shifted for structures and 3×3 shifted for energies, which are extrapolated from a Gaussian smearing of 0.2 eV. Each energy had a search for lower electronic states. rev-vdW-DF2's also tested for a magnet, and the other methods have spin only where it found one. Free molecules and solids were relaxed in rev-vdW-DF2 too, in cells and meshes of their own, and each method has one cutoff for them and the slab. Atoms count as bonded within 1.22 times the sum of their covalent radii plus 0.1 Å, and hollows of different stacking aren't told apart. Wavenumbers are with the slab held still, so by the reduced mass the stretch of a bond to one of its atoms is too low, by up to about half where that atom is much the lighter.", "search": "The learned potential PET-MAD relaxed 112 starts, which were made by bringing the free molecule down onto the face, so a form that lies behind a barrier isn't among them. Another learned potential relaxed 144 more starts. DFT relaxed 3 of the proposed structures.", "known_errors": ["Against 9 binding energies of H, O and small molecules on Ru, Rh and Ir, derived from measurements, the mean absolute error was 0.33 eV (29% of the mean size) in rev-vdW-DF2, 0.49 (43%) in r²SCAN+rVV10, 0.33 (29%) in optB88-vdW and 0.29 (25%) in RPBE. In rev-vdW-DF2, all of them were too strong. RPBE's error is mostly that of NH₃ and two alkanes, which it binds too weakly or not at all. In rev-vdW-DF2, 7 differences between them of over 0.2 eV (0.61 on average) were 25% off, and 100% had the right sign. So rev-vdW-DF2 missed our pass mark (0.2 eV and 25%, with differences under 50% off and 85% right in sign). Trends between faces are barely tested. No measured case had a halogen, a precursor or a large ligand, or was on Mo or a compound.", "A random 75 early fragments were searched again, about three times as hard and from another seed. In rev-vdW-DF2 that found a state over 0.1 eV lower (3% of a mean formation energy) in 6 of them, by at most 0.8 eV. The larger ones among them had had about 50 to 65 starts on PET-MAD, where later ones have 112."], "first_starts_that_became_something_else_on_PET-MAD": {"3 O*": 85, "O2* + O*": 27}, "outcome": "No minimum was found in which it stays whole. In rev-vdW-DF2 the lowest of its starts relaxed to 3 O*.", "run_times": ["a search for a fragment's poses with the learned potential PET-MAD (67 atoms): 466 s on 16 vCPUs (Intel Xeon).", "relaxations with a learned potential, and not DFT (67 atoms): 10 s on one shared H100.", "rev-vdW-DF2 relaxation of a slab, 4 runs (64 to 67 atoms): 82 to 1,214 s each on 16 vCPUs (AMD EPYC, Intel Xeon).", "rev-vdW-DF2 single point on a slab, with a search for lower electronic states, 2 runs (64 atoms): 138 to 294 s each on 16 vCPUs (Intel Xeon).", "r²SCAN+rVV10 single point on a slab, with a search for lower electronic states (64 atoms): 241 s on 16 vCPUs (AMD EPYC).", "optB88-vdW single point on a slab, with a search for lower electronic states (64 atoms): 277 s on 16 vCPUs (Intel Xeon).", "RPBE single point on a slab, with a search for lower electronic states (64 atoms): 124 s on 16 vCPUs (AMD EPYC)."]}